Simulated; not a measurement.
{"formula": "LaAgSb2", "space_group": "P4/nmm", "property": "relaxed structure and ground state", "method": {"name": "PBE", "program": "dft", "in_general": "The crystal is relaxed with density functional theory in a plane-wave PAW code, using PBE, a GGA functional, with spin. DFT starts from a learned potential's guess (PET-MAD or PET-OMat) where that lies near the starting structure, and from the starting structure too where the guess goes far. A few collinear magnetic orders are tried wherever a moment survives, and the relaxation keeps the starting symmetry unless such an order lowers it. All this is at 0 K, for perfectly ordered crystals, without zero-point energy, spin–orbit coupling, a Hubbard U or long-range dispersion forces."}, "values": {"volume_Å3_per_atom": 26.91, "density_g_per_cm3": 7.56, "formation_energy_eV_per_atom": -0.746, "band_gap_eV": 0.0, "magnetic_order": "none"}, "structure": {"origin_choice": 2, "cell": {"a": 4.435, "c": 10.945}, "sites": [["La", "2c", 0.25, 0.25, 0.2601], ["Ag", "2a", 0.75, 0.25, 0], ["Sb", "2b", 0.75, 0.25, 0.5], ["Sb", "2c", 0.25, 0.25, 0.8292]], "relaxed_in": "PBE", "starting_structure": "a calculated one from the Materials Project", "before_relaxation": {"space_group": "P4/nmm", "origin_choice": 2, "cell": {"a": 4.403, "c": 11.067}, "sites": [["La", "2c", 0.25, 0.25, 0.263], ["Ag", "2a", 0.75, 0.25, 0], ["Sb", "2b", 0.75, 0.25, 0.5], ["Sb", "2c", 0.25, 0.25, 0.8333]]}}, "notes_on_the_results": {"notes": ["Relaxed LaAgSb₂: space group P4/nmm, 8 atoms in the primitive cell, 26.91 Å³ per atom, 7.56 g/cm³", "Neighbours: La has 8 Sb (4 at 3.28 and 4 at 3.44 Å) and 4 Ag at 3.61 Å [distorted cuboctahedron]. Ag has 4 Sb at 2.90 Å, 4 Ag at 3.14 Å and 4 La at 3.61 Å. Sb1 has 4 Sb at 3.14 Å and 4 La at 3.44 Å. Sb2 has 4 Ag at 2.90 Å and 4 La at 3.28 Å.", "Formation energy: −0.746 eV per atom, from double hcp La (space group P6_3/mmc), fcc Ag (space group Fm-3m) and rhombohedral Sb (space group R-3m).", "Magnetism: no moments. No lower state came from starting with parallel spins.", "Band gap (PBE): none, so it is a metal. Its electrons could fill whole bands, but these overlap the next by at least 0.73 eV. The density of states at the Fermi level, averaged over about 0.1 eV, is 0.24 per eV per atom."]}, "run_times": {"this_calculation": ["PBE single point, 5 runs (8 atoms): from 5 s (144 k-points, light settings) to 8 s (384 k-points) on 4 vCPUs (AMD EPYC), summing to 33 s.", "PBE relaxation, 2 runs (8 atoms, 4 steps): 11 s (196 k-points) and 12 s (384 k-points) on 4 vCPUs (AMD EPYC).", "PBE single point with band energies (8 atoms, 200 k-points, bands at 121 k-points): 13 s on 4 vCPUs (AMD EPYC).", "Together these used 4.6 vCPU-minutes."]}}